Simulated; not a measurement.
{"formula": "KCuF3", "space_group": "I4/mcm", "property": "the electronic and static permittivities, Born charges and optical vibrations at Γ", "method": {"name": "the dielectric response, starting from the crystal as relaxed in PBE", "program": "our DFT code", "run_in": "PBE", "as_run": ["Our DFT code calculated the response to a field and the vibrations at Γ by perturbation theory in PBE, for the relaxed crystal, in its magnetic order."], "by_quantity": ["birefringence: PBE, of the electrons alone, at long wavelengths; in size", "refractive index: PBE, of the electrons alone, at long wavelengths"], "in_general": "Perturbation theory gives the electronic permittivity and, except in most magnets, the Born charges. Where it can't take the ground state's functional, another stands in. Harmonic vibrations give the ions' part. Against measurements, r²SCAN's electronic permittivity was typically 5% off (HSE06's 2%), at worst 31% high or 66% low, and the top frequency 3%. Across 120 crystals, r²SCAN's static permittivity was typically 4% off below 20, and 21% above. Our DFT code gives the electrons' response and force constants. A repeat uses VASP. Our own scripts take slopes where runs give only forces or Berry phases, impose symmetry and sum rules, find the modes, and apply Gonze and Lee's formulas.", "caveats": ["In our tests r²SCAN's ε∞ was 7% above measurement in GaAs, but 29% in Cu₂O, whose band edge has d states."]}, "notes": ["Our DFT code calculated the response to a field and the vibrations at Γ by perturbation theory in PBE, for the relaxed crystal, in its magnetic order."], "caution": "Some of these results are doubtful; see the notes after them.", "values": {"electronic_permittivity": 8.17, "static_permittivity": 13.4, "refractive_index": 2.858, "birefringence": 0.325, "lowest_optical_vibration_at_Γ_in_cm⁻¹": 43, "highest_vibration_at_Γ_without_the_longitudinal_shift_in_cm⁻¹": 459, "highest_vibration_at_Γ_with_the_longitudinal_shift_in_cm⁻¹": 476}, "structure": {"cell": {"a": 5.993, "c": 7.918}, "sites": [["K", "4a", 0, 0, 0.25], ["Cu", "4d", 0, 0.5, 0], ["F", "4b", 0, 0.5, 0.25], ["F", "8h", 0.2249, 0.7249, 0]], "relaxed_in": "PBE", "starting_structure": "a measured one from the Crystallography Open Database"}, "notes_on_the_results": {"notes": ["Electronic permittivity ε∞, with the ions held: 7.54 in the plane of a and b and 9.43 along c, with a mean of 8.17. Well below the gap and above the vibrations, the mean gives a refractive index of 2.858, and the birefringence is 0.325, with the higher index for a field along c. In PBE, whose gaps are usually too narrow, the least direct gap is only 0.50 eV, so the index and the figures that follow from it may be too large. In our tests r²SCAN's ε∞ was 7% above measurement in GaAs, but 29% in Cu₂O, whose band edge has d states.", "Born charges in e, as means over directions: K +1.22, Cu +1.98 (principal values +1.13, +2.36 and +2.45), F1 −1.04 (principal values −1.99, −0.57 and −0.57), F2 −1.07 (principal values −1.63, −0.82 and −0.78).", "Static permittivity, with the ions free and the cell held: 12.9 in the plane of a and b and 14.4 along c, with a mean of 13.4. Of the 5.26 that the ions add to the mean, 2.40 comes from the vibration at 106 cm⁻¹ (kinetic energy 74% K and 17% F), 0.92 from that at 108 cm⁻¹ (76% K, 13% Cu and 11% F) and 0.52 from that at 175 cm⁻¹ (61% F and 39% Cu). The polar vibrations' mean frequency, weighted by what each adds and taken over inverse squares, is 126 cm⁻¹.", "Optical vibrations at Γ, without the longitudinal shift, run from 43 to 459 cm⁻¹, and number 27. The lowest one's kinetic energy is 99% F, and the highest one's 67% F and 33% Cu. With the field that a long polar wave brings, the highest frequency in any direction is 476 cm⁻¹."], "on_the_method": {"caveats": ["In PBE, whose gaps are usually too narrow, the least direct gap is only 0.50 eV, so the index and the figures that follow from it may be too large."]}}, "run_times": {"this_calculation": ["Our DFT code, PBE DFPT Γ-point phonons, permittivity and Born charges with their ground state (20 atoms, 150 k-points, 800-point k-mesh for the field's response in a reduced basis, spin-polarised): 16 min on 16 vCPUs (AMD EPYC)."]}}